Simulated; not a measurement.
{"formula": "LiSn2As2", "space_group": "R-3m", "property": "relaxed structure and ground state", "method": {"name": "rVV10", "program": "VASP 6.6.1", "in_general": "The crystal is relaxed with density functional theory in VASP, a plane-wave PAW code, using rVV10, a nonlocal van der Waals functional, with spin. DFT starts from a learned potential's guess (PET-MAD or PET-OMat) where that lies near the starting structure, and from the starting structure too where the guess goes far. A few collinear magnetic orders are tried wherever a moment survives, and the relaxation keeps the starting symmetry unless such an order lowers it. All this is at 0 K, for perfectly ordered crystals, without zero-point energy, spin–orbit coupling or a Hubbard U. VASP gives the energies, forces and stresses, and our own optimiser moves the atoms and the cell, with the stress corrected for the finite cutoff.", "caveats": ["The real crystal has Sn in place of some of this Li. This is the ideal LiSn₂As₂."]}, "values": {"volume_Å3_per_atom": 24.8, "density_g_per_cm3": 5.28, "formation_energy_eV_per_atom": -0.259, "band_gap_eV": 0.0, "magnetic_order": "none"}, "structure": {"cell": {"a": 4.087, "c": 25.716}, "sites": [["Li", "3a", 0, 0, 0], ["Sn", "6c", 0, 0, 0.2159], ["As", "6c", 0, 0, 0.3954]], "relaxed_in": "rVV10", "starting_structure": "a calculated one, made by putting other elements into a structure from the Materials Project or the Crystallography Open Database and relaxing it with the learned potential PET-OMat", "before_relaxation": {"space_group": "R-3m", "cell": {"a": 4.015, "c": 26.041}, "sites": [["Li", "3a", 0, 0, 0], ["Sn", "6c", 0, 0, 0.2144], ["As", "6c", 0, 0, 0.3977]]}}, "notes_on_the_results": {"notes": ["Relaxed LiSn₂As₂: space group R-3m, 5 atoms in the primitive cell, 24.80 Å³ per atom, 5.28 g/cm³", "Neighbours: Li has 6 As at 2.85 Å [LiAs₆ octahedron]. Sn has 3 As at 2.76 Å and 3 Sn at 3.46 Å. As has 3 Sn at 2.76 Å and 3 Li at 2.85 Å. The shortest Li–Sn distance is 3.83 Å.", "The strongest bonds, judged by their lengths, form layers, and the shortest contact between those is Sn–Sn at 3.46 Å.", "Formation energy: −0.259 eV per atom, from bcc Li (space group Im-3m), grey Sn (space group Fd-3m) and grey As (space group R-3m).", "Magnetism: no moments survive from a start with parallel spins.", "Band gap (rVV10): none, so it is a metal. The density of states at the Fermi level, averaged over about 0.1 eV, is 0.35 per eV per atom."]}, "run_times": {"this_calculation": ["The learned potential PET-MAD, first guess at the structure, which DFT may not use (5 atoms): 10 s on 4 vCPUs (Intel Xeon).", "VASP, rVV10 single point (5 atoms, 49 k-points, spin-polarised, light settings): 25 s on 16 vCPUs (AMD EPYC).", "The learned potential PET-OMat, finite-difference Hessian to precondition DFT's relaxation, 2 runs (5 atoms): 6 to 9 s each on 4 vCPUs (AMD EPYC).", "VASP, rVV10 relaxation, 2 runs (5 atoms): 2.8 min (400 k-points, 4 steps) and 3.3 min (200 k-points, 5 steps) on 16 vCPUs (AMD EPYC).", "VASP, rVV10 single point with band energies (5 atoms, 400 k-points, bands at 104 k-points): 69 s on 16 vCPUs (AMD EPYC).", "Together these used 2.1 vCPU-hours."]}}